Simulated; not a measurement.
{"formula": "MnNi4Zn", "space_group": "C2/m", "property": "magnetic ground state among collinear orders", "method": {"name": "r²SCAN", "program": "dft", "known_error": "On metals of V to Ni other than oxides and halides in our tests, it told rightly whether a magnet has a net moment or is an antiferromagnet in 82 of 96, made strong magnets' net moments 14% too large on average, and gave moments to 13 of 22 that have no magnetic order. Its competing phases and elements may have used any of our builds. Put on one zero, their energies agreed within 0.13 meV per atom in nine of ten, but about one magnetic run in fifty ended in another state."}, "notes": ["The moments are spins alone, and a site's is that within a sphere whose radius is about 0.4 of its atom's shortest bond.", "A label such as Ni1 counts that element's sites, in the structure's order.", "Moments that are too large can reverse the polarisation's sign, as they do in iron.", "In our tests r²SCAN made most magnetic metals' net moments too large, a few by over half. A weak moment can be several times too large, and even a large one may not be real."], "caution": "Some of these results are doubtful; see the notes after them.", "structure": {"cell": {"a": 8.107, "b": 3.457, "c": 5.134, "beta": 108.69}, "sites": [["Mn", "2a", 0, 0, 0], ["Ni", "4i", 0.3334, 0, 0.1703], ["Ni", "4i", 0.3329, 0, 0.665], ["Zn", "2c", 0, 0, 0.5]], "relaxed_in": "r²SCAN", "starting_structure": "a calculated one from the Alexandria database"}, "values": {"magnetic_order": "ferromagnetic", "kind_of_order_is_decided_in_this_method": false, "net_moment_μB_per_formula_unit": 5.45, "magnetisation_T": 0.93, "site_moments_μB": {"Mn": 3.55, "Ni1": 0.48, "Ni2": 0.54, "Zn": -0.03}, "spin_polarisation_at_fermi_level_percent": -43, "list_of_orders": [{"order": "parallel spins", "energy_meV_per_magnetic_atom": 0}, {"order": "spins opposed in none of the Mn–Mn pairs at 3.46 Å, all at 4.41 Å and all at 5.13 Å", "energy_meV_per_magnetic_atom": 3.9}, {"order": "spins opposed in none of the Mn–Mn pairs at 3.46 Å, all at 4.41 Å and none at 5.13 Å", "energy_meV_per_magnetic_atom": 14.6}, {"order": "spins opposed in half of the Mn–Mn pairs at 3.46 Å, 3/4 at 4.41 Å and none at 5.13 Å", "energy_meV_per_magnetic_atom": 16.7}, {"order": "spins opposed in all of the Mn–Mn pairs at 3.46 Å, half at 4.41 Å and all at 5.13 Å", "energy_meV_per_magnetic_atom": 40}]}, "ground_state": {"method": "r²SCAN", "program": "dft", "energy_above_hull_meV_per_atom": 101}, "notes_on_the_results": {"notes": ["By their coarse meshes of k-points, the list's energies can be several meV off.", "The polarisation is averaged over about 0.1 eV, and is negative since it favours the minority spin.", "The magnetic order is undecided, since the lowest states are too close to rank with confidence. One of them has opposed spins and no net moment, and the values are for another.", "This is the lowest state found from nine collinear starts. The list's distances and energies, per magnetic atom, are from rougher runs with fewer k-points, on the structure relaxed from parallel spins. With the two compared states relaxed and with the full k-points, the best other state lies 0.3 meV per magnetic atom higher. The list leaves out further states, from +25 up. The atoms that count as magnetic here are all of the Mn and half of the Ni.", "By our own fit to the orders' energies, the couplings compete. So a non-collinear order, which this search leaves out, may be lower."]}}